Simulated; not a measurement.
{"formula": "SrSc2F8", "space_group": "C2/m", "property": "Raman spectrum", "method": {"name": "harmonic modes at Γ, from force constants, Born charges and Raman tensors by perturbation theory in r²SCAN, with Placzek's formula for a powder's areas at 532 nm and 300 K, off resonance", "program": "The DFT code, with our own scripts for the modes, their symmetries and their areas", "known_error": "In our tests on 40 insulators, half of 110 measured Raman lines were met within 1.4%, and nine in ten within 7%; the line of largest area was the one that is measured strongest in 8 of 10 crystals (whose spectra we took from memory), and no efficiency was set against a measured one."}, "notes": ["Strongest means of largest area. Widths aren't calculated, and a narrow line may stand taller.", "Only a few kinds of bond are examined in naming a mode's motion, so it may also stretch others.", "The remaining notes are on the crystal's structure and ground state.", "The gap of a halide in r²SCAN is typically 25 to 35% too narrow, by our tests."], "caution": "Some of these results are doubtful; see the notes after them.", "structure": {"cell": {"a": 6.547, "b": 9.784, "c": 4.026, "beta": 100.07}, "sites": [["Sr", "2a", 0, 0, 0], ["Sc", "4h", 0, 0.3237, 0.5], ["F", "4g", 0, 0.2593, 0], ["F", "4i", 0.3928, 0, 0.2216], ["F", "8j", 0.1894, 0.1388, 0.5674]], "relaxed_in": "r²SCAN", "starting_structure": "a calculated one from the Alexandria database"}, "values": {"lines_allowed_by_symmetry": 15, "strongest_line_cm-1": 223, "strongest_line_percent_of_area": 19, "strongest_line_efficiency_1e-9_per_cm_per_sr": 16, "total_efficiency_1e-9_per_cm_per_sr": 86, "lines": [{"frequency_cm-1": 104, "symmetry": "Bg", "area_percent_of_strongest": 36, "kinetic_energy_and_motion": "F 98%"}, {"frequency_cm-1": 173, "symmetry": "Bg", "area_percent_of_strongest": 2, "kinetic_energy_and_motion": "Sc 82%, F 18%"}, {"frequency_cm-1": 206, "symmetry": "Ag", "area_percent_of_strongest": 10, "kinetic_energy_and_motion": "F 99%"}, {"frequency_cm-1": 223, "symmetry": "Bg", "area_percent_of_strongest": 100, "kinetic_energy_and_motion": "F 99%; stretches Sc–F"}, {"frequency_cm-1": 251, "symmetry": "Bg", "area_percent_of_strongest": 5, "kinetic_energy_and_motion": "F 76%, Sc 24%"}, {"frequency_cm-1": 261, "symmetry": "Ag", "area_percent_of_strongest": 35, "kinetic_energy_and_motion": "F 87%"}, {"frequency_cm-1": 321, "symmetry": "Ag", "area_percent_of_strongest": 26, "kinetic_energy_and_motion": "Sc 53%, F 47%; stretches Sc–F"}, {"frequency_cm-1": 349, "symmetry": "Bg", "area_percent_of_strongest": 23, "kinetic_energy_and_motion": "F 81%, Sc 19%; stretches Sc–F"}, {"frequency_cm-1": 356, "symmetry": "Ag", "area_percent_of_strongest": 55, "kinetic_energy_and_motion": "F 86%"}, {"frequency_cm-1": 357, "symmetry": "Bg", "area_percent_of_strongest": 3, "kinetic_energy_and_motion": "Sc 60%, F 40%"}, {"frequency_cm-1": 369, "symmetry": "Bg", "area_percent_of_strongest": 64, "kinetic_energy_and_motion": "F 98%"}, {"frequency_cm-1": 409, "symmetry": "Ag", "area_percent_of_strongest": 19, "kinetic_energy_and_motion": "F 93%"}, {"frequency_cm-1": 415, "symmetry": "Bg", "area_percent_of_strongest": 65, "kinetic_energy_and_motion": "F 90%; stretches Sc–F"}, {"frequency_cm-1": 450, "symmetry": "Ag", "area_percent_of_strongest": 22, "kinetic_energy_and_motion": "F 87%; stretches Sc–F"}, {"frequency_cm-1": 474, "symmetry": "Ag", "area_percent_of_strongest": 71, "kinetic_energy_and_motion": "F 100%"}], "optical_modes_by_where_symmetry_allows_them": {"Raman": "7Ag + 8Bg", "infrared": "6Au + 9Bu"}, "mean_electronic_permittivity": 2.63}, "ground_state": {"method": "r²SCAN", "program": "dft", "energy_above_hull_meV_per_atom": 13, "magnetic_order": "none"}, "notes_on_the_results": {"notes": ["The line at 474 cm⁻¹ is 71% as strong as the strongest, so the calculation's error could make them change places.", "In the vibration at 223 cm⁻¹, with the largest move of an atom taken as 0.1 Å, the first-order changes of length include −0.08 to +0.08 Å for Sc–F (2.11 to 2.18 Å long, and changing most at 2.18) and −0.04 to +0.04 Å for Sr–F (2.54 to 2.76 Å long, and changing most at 2.76).", "For the three strongest lines, the sites with at least 15% of the kinetic energy are: F3 (77%) and F2 (20%) in the Bg line at 223 cm⁻¹; F3 (92%) in the Ag line at 474 cm⁻¹; F1 (58%) and F3 (32%) in the Bg line at 415 cm⁻¹. An element's sites are numbered in the structure's order.", "A separate calculation of its harmonic spectrum, by frozen waves, found no imaginary mode at its own wavevectors."]}, "run_times": {"this_property": ["r²SCAN DFPT Γ-point phonons, permittivity and Born charges with their ground state (11 atoms, 80 k-points, further k-points of its own for the field's response): 18 s on 16 vCPUs (AMD EPYC).", "r²SCAN DFPT Raman tensors and χ⁽²⁾ with their ground state (11 atoms, 36 k-points, 80-point k-mesh for the density and further k-points of its own for the field's response): 35 s on 16 vCPUs (Intel Xeon).", "Together these used 14 vCPU-minutes."]}}